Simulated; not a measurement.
{"formula": "Rb2NaYF6", "space_group": "Fm-3m", "property": "Seebeck coefficient against doping and temperature", "of": {"carriers": "holes"}, "method": {"name": "Boltzmann equation at a constant relaxation time, on HSE06's bands with spin–orbit coupling, as our own script fitted them to its levels and r²SCAN's", "program": "The DFT code and BoltzTraP2 26.3.1", "known_error": "In our only tests with gaps over 1 eV in r²SCAN, on three oxides and TiCoSb, whose gaps reach 2.2 eV, it fell short of all 14 measured coefficients, typically by a third."}, "notes": ["BoltzTraP2 interpolated the bands from 36 k-points that symmetry leaves distinct, and misses further points near the edges by about 2 meV.", "Each mass is that of one parabolic band with as many holes and the same conductivity or Seebeck coefficient.", "While one sign of carrier conducts, the coefficient depends on how the relaxation time changes with energy, and not on its length. The second set of values has scattering in proportion to the density of states, which in doped crystals missed measurements by more, nearly always falling short, and sometimes had the wrong sign.", "Doping only moves the Fermi level in the static crystal's bands, which is crude at 10²¹ per cm³. Phonon drag and polarons are left out, and whether the crystal can be so doped or so heated isn't calculated.", "The remaining notes are on the crystal's structure and ground state.", "The gap of a halide in r²SCAN is typically 25 to 35% too narrow, by our tests."], "caution": "Some of these results are doubtful; see the notes after them.", "values": {"net_doping_per_cm3": [1e+18, 1e+19, 1e+20, 1e+21], "seebeck_coefficient_microvolt_per_K": {"300 K": [831, 633, 434, 235], "600 K": [875, 677, 478, 279], "900 K": [907, 708, 510, 311]}, "seebeck_coefficient_with_scattering_by_density_of_states_microvolt_per_K": {"300 K": [806, 608, 410, 216], "600 K": [853, 655, 456, 257], "900 K": [885, 686, 488, 289]}, "conductivity_over_relaxation_time_1e18_per_ohm_m_s": {"300 K": [0.005, 0.05, 0.5, 5.0], "600 K": [0.0038, 0.038, 0.38, 3.7], "900 K": [0.0028, 0.028, 0.28, 2.7]}, "fermi_level_below_the_valence_band_top_eV": {"300 K": [-0.19, -0.13, -0.07, -0.01], "600 K": [-0.43, -0.31, -0.19, -0.07], "900 K": [-0.69, -0.51, -0.33, -0.15]}, "conductivity_mass_in_electron_masses": {"300 K": [5.6, 5.6, 5.6, 5.7], "600 K": [7.4, 7.4, 7.4, 7.6], "900 K": [10, 10, 10, 10]}, "seebeck_mass_in_electron_masses": {"300 K": [14, 14, 14, 13], "600 K": [9.6, 9.6, 9.6, 9.3], "900 K": [8.2, 8.2, 8.2, 8.0]}, "highest_power_factor_over_relaxation_time_1e10_W_per_m_K2_s": {"300 K": 27, "600 K": 29, "900 K": 26}, "doping_at_that_power_factor_per_cm3": {"300 K": 1e+21, "600 K": 1e+21, "900 K": 1e+21}, "seebeck_coefficient_at_that_power_factor_microvolt_per_K": {"300 K": 235, "600 K": 279, "900 K": 311}, "gap_of_these_bands_eV": 8.83}, "structure": {"cell": {"a": 8.829}, "sites": [["Rb", "8c", 0.25, 0.25, 0.25], ["Na", "4a", 0, 0, 0], ["Y", "4b", 0.5, 0.5, 0.5], ["F", "24e", 0.2554, 0, 0]], "relaxed_in": "r²SCAN", "starting_structure": "a measured one from the Crystallography Open Database"}, "ground_state": {"method": "r²SCAN", "program": "dft", "energy_above_hull_meV_per_atom": 3, "magnetic_order": "none"}, "notes_on_the_results": {"notes": ["The holes are so heavy that they may hop rather than move in bands, which the calculation assumes.", "The bands are r²SCAN's, corrected by a fit to HSE06's own levels at 36 k-points. Near the edges the fit misses a point that is left out of it by about 1 meV, on average.", "The bands have a gap of 8.83 eV, against a gap of 7.59 eV in r²SCAN with spin–orbit coupling.", "Within 0.3 eV of their top, the valence bands have maxima at Γ (one valley, shared by 2 bands), at Γ (one valley, 0.03 eV lower), at Γ (one valley, shared by 2 bands, 0.14 eV lower), at Γ (one valley, 0.23 eV lower) and further off at other points. Valleys with a barrier of under 15 meV between them count as one.", "The highest power factor is sought among the dopings of 10¹⁷ to 10²¹ per cm³ that give the coefficient the carriers' own sign, and leave the Fermi level within 0.5 eV of the gap. At 300, 600 and 900 K it is still rising at one of those limits."]}, "run_times": {"this_property": ["r²SCAN+SOC single point with band energies, 2 runs (10 atoms, 4×4×4 k-mesh): 5 s (bands at 16 k-points) and 10 s (bands at 38 k-points) on 16 vCPUs.", "r²SCAN+SOC single point with band energies, 2 runs (10 atoms, 4×4×4 k-mesh): 13 s (bands at 4 k-points) and 14 s (bands at 10 k-points) on 4 vCPUs (Intel Xeon).", "Gaussian-process model of a hybrid's correction to the bands, 3 runs: 1 to 2 s each on 4 vCPUs (AMD EPYC), summing to 4 s.", "HSE06+SOC single point with band energies, 2 runs (10 atoms, 3×3×3 k-mesh, light settings): 40 s (bands at 7 k-points) and 69 s (bands at 25 k-points) on 16 vCPUs (Intel Xeon).", "BoltzTraP2, band interpolation and Boltzmann transport (10 atoms, 16 bands, 36 irreducible k-points): 7 s on 4 vCPUs (AMD EPYC).", "BoltzTraP2, band interpolation and search for valleys (10 atoms, 16 bands, 36 irreducible k-points): 2 s on 4 vCPUs (AMD EPYC).", "Together these used 36 vCPU-minutes."]}}